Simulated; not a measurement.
{"formula": "La3Ru2Cu", "space_group": "P4/mmm", "property": "electric field gradients and quadrupole couplings", "method": {"name": "r²SCAN", "program": "dft", "known_error": "In our tests on 74 crystals, 83 quadrupole couplings of various elements lay typically 10% from the measured ones, and within 25% four times in five, though small ones can be far off."}, "caution": "Some of these results are doubtful; see the notes after them.", "values": {"sites": null}, "structure": {"cell": {"a": 3.517, "c": 11.171}, "sites": [["La", "1a", 0, 0, 0], ["La", "2g", 0, 0, 0.3212], ["Ru", "2h", 0.5, 0.5, 0.1691], ["Cu", "1d", 0.5, 0.5, 0.5]], "relaxed_in": "r²SCAN", "starting_structure": "a calculated one from the Alexandria database"}, "ground_state": {"method": "r²SCAN", "program": "dft", "energy_above_hull_meV_per_atom": 108, "magnetic_order": "none"}, "notes_on_the_results": {"notes": ["The gradients are for atoms at rest. Vzz is the tensor's principal value of largest size, in 10²¹ V/m², and η its asymmetry. C_Q is the size of eQVzz/h, for ⁶³Cu, which has spin 3/2 and Q = −220 mb (Stone, IAEA, INDC(NDS)-0833, 2021). A site's number counts its element's sites in the structure's order. None is given as a value, since a gradient at Cu didn't settle.", "The gradient at Cu didn't settle, since its Vzz of about −0.14 changes by 0.12 on a coarser mesh of k-points.", "Vzz at other sites: La1 −7.20, La2 −3.94, Ru +2.45.", "At another element's site that isn't called unsure, a coarser mesh of k-points may change the gradient by up to a quarter, or by 0.04 × 10²¹ V/m² where it is small."]}, "run_times": {"this_property": ["r²SCAN single point with electric field gradients (6 atoms, 2,890 k-points): 15 s on 16 vCPUs (AMD EPYC).", "r²SCAN single point with electric field gradients (6 atoms, 1,296 k-points): 30 s on 4 vCPUs (AMD EPYC).", "Together these used 6.0 vCPU-minutes."]}}